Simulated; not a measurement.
{"material": "amorphous In₆₈Zn₂₀Sn₁₂ oxide", "family": "amorphous oxide semiconductors", "design": {"base": "In", "second": "Zn", "second_percent": 20, "third": "Sn", "third_percent": 12, "fourth": null, "fourth_percent": 0}, "nominal_atomic_percent": {"In": 27.64, "O": 59.35, "Sn": 4.88, "Zn": 8.13}, "method": "One cell of this glass, which learned potentials quenched from the melt and DFT then relaxed. One cell's values scatter about the glass's. Springs kept the hot anions from pairing. So fast a quench leaves more disorder than a real glass has, and the composition may really crystallise or unmix. VASP then calculated the cells in r²SCAN+rVV10 at one k-point, without spin. A cell counts as relaxed if no force is over 0.15 eV/Å. A learned potential proposes how the ions follow a strain or a field, and directions in which it slides are pinned. That can leave one cell's modulus a fifth too high. The moduli are Voigt's averages, an upper bound. Neighbours are counted within 1.32 times the cation's usual distance to its three nearest anions, and their means are over the cations. The mean bond length averages each kind of bond's median. The formation energy is from the elements' crystals and molecules, whose runs had their own cutoff and k-meshes, with no correction. The electrons' responses are plain r²SCAN's. ε∞ is from our DFT code, by perturbation theory on a 3×3×3 mesh, with the cells as VASP had relaxed them. The ions' part of κ is VASP's, with Born charges from a finite field at one k-point. The spectrum is VASP's, of independent electrons on a 3×3×3 mesh, with the empty bands raised by HSE06's shift. Tauc's line is fitted where α is 30,000 to 200,000 per cm, and no gap is given where it ends well below the cells' lowest transitions. The index is at 633 nm, from our DFT code's ε∞, with that spectrum's dispersion.", "check_against_measurements": {"summary": "Against measurements on dense films and bulk glasses of oxides and oxynitrides, this method's mean error, and its root-mean-square error in a change, were: density 1% low and 5% (45 cases); Young's modulus 18% low and 21% (29 cases); index 1% high and 3% (34 cases); dielectric constant κ 3% low and 37% (76 cases); Tauc gap 13% low and 23% (31 cases, and 1 with no value). Over amorphous materials of all sorts, they were 1% high and 2% for 50 bond lengths, and 1% high and 13% for 53 coordination numbers. No formation energy or thermal conductivity was compared. Those cases had ε∞ from VASP's finite field at one k-point, so the index and κ with our DFT code's ε∞ haven't been compared with measurements.", "properties": {"density": {"bar": "met", "least_change_taken_as_resolved": "12%"}, "Young's modulus": {"bar": "missed, with an error in a change of 21% (23% among films), against a bar of 11% and 64% for predicting no change", "least_change_taken_as_resolved": "26%"}, "refractive index": {"bar": "missed, with an error in a change of 4.1% among films, against a bar of 3.5% and 19% for predicting no change", "least_change_taken_as_resolved": "7%"}, "dielectric constant κ": {"bar": "missed, with an error in a change of 37% (45% among films), against a bar of 15% and 90% for predicting no change", "least_change_taken_as_resolved": "57%"}, "mean bond length": {"bar": "missed, with an error in a change of 2.7% among films, against a bar of 2% and 22% for predicting no change", "least_change_taken_as_resolved": "4%"}, "mean coordination number": {"bar": "missed, with an error in a change of 13% (15% among films), against a bar of 10% and 69% for predicting no change", "least_change_taken_as_resolved": "17%"}}}, "atoms_in_the_cell": {"In": 28, "O": 61, "Sn": 5, "Zn": 9}, "density_g_per_cm3": 6.853, "youngs_modulus_gpa": 119.21, "mean_coordination": 5.548, "mean_bond_length_angstrom": 2.125, "formation_energy_ev_per_atom": -1.75, "static_dielectric_constant": 17.156, "refractive_index": 2.23, "bulk_modulus_gpa": 127.081, "shear_modulus_gpa": 44.36, "electronic_dielectric_constant": 4.612, "hse06_gap_between_levels_at_gamma_ev": 1.983, "failures": [], "structure_from_the_learned_potential": {"cubic_cell_side_angstrom": 10.947, "positions_angstrom": {"In": [[7.412, 2.878, 10.769], [5.119, 0.274, 10.374], [10.386, 9.877, 8.669], [10.05, 2.916, 9.011], [9.516, 9.881, 3.65], [10.054, 1.482, 6.148], [9.456, 8.321, 0.358], [4.468, 6.535, 8.032], [9.849, 4.79, 5.409], [8.366, 2.303, 3.043], [8.204, 6.789, 2.861], [4.66, 9.828, 6.624], [1.979, 0.902, 8.632], [1.117, 7.441, 2.822], [9.385, 6.125, 8.954], [1.704, 10.03, 5.506], [5.063, 2.446, 2.273], [6.12, 5.708, 0.151], [4.778, 7.727, 4.025], [4.232, 3.258, 9.482], [3.371, 2.157, 5.829], [1.785, 8.028, 8.507], [7.338, 0.657, 8.165], [0.727, 1.895, 3.391], [9.703, 1.078, 0.602], [3.886, 7.886, 0.685], [6.877, 3.767, 7.526], [6.679, 10.314, 1.986]], "O": [[1.87, 0.715, 1.825], [7.618, 4.965, 5.932], [0.508, 1.888, 10.365], [4.849, 0.516, 1.505], [8.296, 9.74, 8.326], [2.225, 8.796, 1.564], [5.345, 7.447, 10.102], [10.344, 10.134, 0.001], [9.996, 0.743, 2.659], [9.864, 2.769, 4.525], [10.636, 4.961, 10.305], [0.557, 3.251, 1.9], [6.188, 8.689, 5.481], [0.447, 9.004, 4.07], [10.65, 3.772, 7.199], [9.091, 3.2, 1.122], [4.605, 6.142, 1.535], [7.505, 1.284, 1.308], [9.393, 5.065, 3.354], [8.336, 8.946, 2.146], [0.594, 8.98, 6.978], [8.105, 7.362, 10.088], [3.525, 8.242, 7.344], [2.168, 3.826, 5.344], [6.514, 3.165, 3.581], [3.183, 3.226, 2.217], [5.407, 4.834, 8.815], [2.834, 2.725, 7.892], [1.663, 9.977, 9.499], [2.95, 6.615, 3.658], [8.23, 4.252, 9.145], [3.021, 0.224, 6.861], [2.775, 6.985, 9.99], [5.995, 1.942, 9.251], [5.354, 3.155, 6.122], [2.226, 5.893, 7.49], [7.342, 0.325, 3.8], [4.248, 1.315, 4.087], [1.14, 1.089, 5.191], [10.888, 0.898, 7.968], [3.525, 9.473, 4.619], [8.698, 1.491, 9.745], [5.57, 3.605, 0.438], [9.355, 10.523, 5.637], [5.031, 8.933, 2.305], [3.331, 1.388, 10.267], [0.571, 6.234, 4.99], [8.266, 2.19, 7.094], [6.746, 9.935, 10.844], [10.705, 7.811, 9.409], [6.563, 7.227, 7.745], [2.581, 4.009, 10.489], [9.352, 6.584, 6.907], [1.326, 5.719, 1.577], [4.52, 6.018, 5.778], [6.503, 6.448, 4.071], [8.816, 7.883, 4.686], [7.901, 5.642, 1.153], [6.173, 0.355, 6.406], [10.179, 7.05, 1.79], [5.453, 10.061, 8.625]], "Sn": [[2.022, 2.455, 0.695], [2.521, 5.783, 5.454], [6.79, 8.635, 9.262], [7.438, 7.046, 5.955], [10.241, 4.876, 1.479]], "Zn": [[6.063, 1.617, 4.935], [1.383, 10.172, 0.515], [10.532, 7.799, 5.774], [3.647, 10.596, 2.905], [5.905, 4.649, 4.833], [7.464, 10.18, 5.466], [1.549, 5.646, 10.53], [3.108, 5.118, 2.109], [1.565, 4.063, 7.414]]}}, "structure_relaxed_by_dft": {"cubic_cell_side_angstrom": 10.919, "positions_angstrom": {"In": [[7.393, 2.877, 10.745], [5.101, 0.268, 10.343], [10.353, 9.854, 8.642], [10.043, 2.93, 9.02], [9.491, 9.859, 3.64], [10.036, 1.49, 6.145], [9.431, 8.296, 0.351], [4.449, 6.517, 8.012], [9.824, 4.784, 5.395], [8.354, 2.298, 3.047], [8.173, 6.771, 2.843], [4.643, 9.799, 6.598], [1.98, 0.897, 8.613], [1.112, 7.421, 2.816], [9.358, 6.107, 8.927], [1.699, 10.009, 5.493], [5.058, 2.432, 2.275], [6.102, 5.692, 0.139], [4.768, 7.715, 3.999], [4.218, 3.253, 9.459], [3.362, 2.151, 5.815], [1.774, 8.004, 8.484], [7.324, 0.662, 8.146], [0.735, 1.905, 3.399], [9.684, 1.069, 0.602], [3.876, 7.867, 0.679], [6.853, 3.76, 7.508], [6.655, 10.287, 1.984]], "O": [[1.877, 0.7, 1.844], [7.592, 4.95, 5.915], [0.516, 1.875, 10.355], [4.83, 0.506, 1.494], [8.269, 9.706, 8.281], [2.226, 8.777, 1.568], [5.329, 7.438, 10.079], [10.316, 10.107, 10.909], [9.984, 0.746, 2.658], [9.848, 2.769, 4.517], [10.608, 4.923, 10.258], [0.567, 3.254, 1.905], [6.168, 8.666, 5.463], [0.453, 8.994, 4.049], [10.606, 3.748, 7.178], [9.08, 3.184, 1.117], [4.599, 6.124, 1.532], [7.471, 1.291, 1.315], [9.36, 5.052, 3.346], [8.314, 8.925, 2.132], [0.589, 8.963, 6.961], [8.079, 7.339, 10.054], [3.497, 8.212, 7.294], [2.154, 3.816, 5.322], [6.506, 3.159, 3.585], [3.176, 3.209, 2.236], [5.398, 4.833, 8.812], [2.824, 2.725, 7.878], [1.672, 9.944, 9.475], [2.949, 6.601, 3.642], [8.2, 4.241, 9.125], [3.019, 0.226, 6.849], [2.779, 6.966, 9.957], [5.978, 1.944, 9.222], [5.323, 3.143, 6.128], [2.208, 5.879, 7.47], [7.346, 0.317, 3.796], [4.25, 1.312, 4.082], [1.148, 1.098, 5.197], [10.863, 0.904, 7.963], [3.508, 9.445, 4.593], [8.681, 1.491, 9.711], [5.545, 3.592, 0.445], [9.353, 10.498, 5.632], [5.034, 8.892, 2.274], [3.32, 1.384, 10.251], [0.568, 6.225, 4.966], [8.218, 2.182, 7.035], [6.759, 9.925, 10.806], [10.678, 7.779, 9.387], [6.534, 7.216, 7.719], [2.584, 4.002, 10.482], [9.326, 6.566, 6.887], [1.322, 5.71, 1.56], [4.515, 5.986, 5.771], [6.478, 6.429, 4.046], [8.789, 7.869, 4.669], [7.892, 5.615, 1.127], [6.153, 0.346, 6.403], [10.149, 7.033, 1.789], [5.409, 10.019, 8.612]], "Sn": [[2.027, 2.443, 0.705], [2.515, 5.771, 5.435], [6.769, 8.615, 9.237], [7.409, 7.025, 5.932], [10.215, 4.864, 1.474]], "Zn": [[6.069, 1.615, 4.943], [1.385, 10.147, 0.51], [10.496, 7.79, 5.76], [3.595, 10.582, 2.885], [5.87, 4.63, 4.815], [7.459, 10.149, 5.474], [1.545, 5.63, 10.488], [3.102, 5.096, 2.099], [1.547, 4.049, 7.392]]}}, "run_times": ["r²SCAN response to a field in our DFT code, 4 runs (101 to 103 atoms): 29 to 32 s each on one H100."]}